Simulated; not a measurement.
{"formula": "Ra2In2O5", "space_group": "Ima2", "property": "point defect", "of": {"defect": "interstitial H"}, "method": {"name": "DD-RSH-CAM supercell at one k-point, with the atoms held where r²SCAN left them after a search in PBEsol, and corrected for its size", "program": "VASP 6.6.1, with our DFT code for the band gap and the permittivities, and pydefect 0.10.1 for the correction", "known_error": "Hydrogen's levels were 0.13 eV from measured ones on average in eight semiconductors."}, "notes": ["Charges from +1 to −1 were calculated, in a supercell of 72 atoms whose images lie 9.5 Å apart. There, at one mean-value k-point, away from Γ, VASP relaxed eleven defect structures with PBEsol, and then, with r²SCAN, the best at each charge that the defect held. A relaxation stops, often at its first step in the second functional, once it is predicted to gain under 4 meV more in the first or 8 meV in the second, and that gain is counted. One that runs out of steps may have up to 50 meV left. The size correction (after Kumagai and Oba) uses a static permittivity of 13.5 to 16.4 by axis.", "VASP then ran DD-RSH-CAM on four of the defect's structures and on the perfect cell, with the atoms held. Those are the states that were stable in r²SCAN or might become so, and the hybrid hasn't tested any other charge. The valence-band top is the perfect cell's highest level, moved by r²SCAN's step from its k-point to the true top, and the gap of 2.8 eV is DD-RSH-CAM's by our DFT code. These values leave out spin–orbit coupling, which hardly changes the ground state's gap. DD-RSH-CAM's share of exact exchange falls from 100% at short range to 23% at long range, which is the inverse of the crystal's electronic permittivity, and is half way between at 0.4 Å.", "Only its likeliest places were calculated, so a lower one may have been missed. Only the nearest neighbours are listed, so longer bonds may be left out.", "The remaining notes are on the crystal's structure and ground state.", "Nearly all the compounds of Ra from which the hull is built are copies of like elements' compounds, so a missing competing phase is likelier than usual.", "The gap of an oxide of Zn, Cd, In or tetravalent Sn in r²SCAN is often half the real one."], "caution": "Some of these results are doubtful; see the notes after them.", "values": {"host_band_gap_eV": 2.84, "stable_charges": [1, 0], "transition_levels": [{"charges": "+1/0", "above_valence_band_eV": 2.83, "below_conduction_band_eV": 0.01, "kind": "shallow donor"}]}, "structure": {"cell": {"a": 16.945, "b": 6.203, "c": 6.092}, "sites": [["Ra", "8c", 0.1112, 0.0101, 0], ["In", "4a", 0, 0, 0.4961], ["In", "4b", 0.25, 0.5599, 0.0163], ["O", "4b", 0.25, 0.6521, 0.3433], ["O", "8c", 0.0064, 0.7459, 0.2497], ["O", "8c", 0.1366, 0.0491, 0.4784]], "relaxed_in": "r²SCAN", "starting_structure": "a guess, made by putting other elements into another crystal's structure, with its cell estimated from like compounds, by learned potentials and a fit to DFT's volumes"}, "ground_state": {"method": "r²SCAN", "program": "our DFT code", "energy_above_hull_meV_per_atom": 10, "magnetic_order": "none"}, "notes_on_the_results": {"notes": ["As the Fermi level rises through the gap, the defect's charge goes from +1 to 0. (+1/0) is shallow: no deeper state of its electron was found, and a hydrogen-like model with a calculated band mass of 0.23 free-electron masses binds it by roughly 0.015 eV. No negative state was found to be stable in the gap (though the crossing (+1/−1) lies only 0.14 eV inside the conduction band).", "Counting from the valence-band top, the study from r²SCAN's energies, in HSE06's gap of 1.9 eV, has (+1/0) shallow, about 0.015 eV from the conduction-band bottom by a hydrogen-like model.", "At a charge of +1, it has 1 O at 0.97 Å.", "These further numbers aren't settled. Another state at a charge of 0 isn't counted, since some of the charge is in a band. If it is counted, then by DD-RSH-CAM's own states, at +1, 0 and −1, (+1/0) lies 0.46 eV inside the conduction band. The energy of so spread an electron depends on the cell. At its one k-point, the perfect crystal's lowest empty level lies 0.88 eV above the conduction-band bottom, and the electron gains up to 0.37 eV by exchange with itself.", "A shallow level's depth isn't the hybrid's own, since the model takes its mass and permittivity from the study in r²SCAN. In our tests on nine oxides of Zn, Cd or main-group metals, DD-RSH-CAM's gap was always wider than the measured one, by 0.7 eV on average. So this gap may be too wide, and levels may lie nearer one edge or both than is given."]}, "run_times": {"this_property": ["Our DFT code, r²SCAN DFPT permittivity and Born charges with their ground state (18 atoms, 75 k-points, 192-point k-mesh for the field's response in a reduced basis): 15 min on 16 vCPUs (Intel Xeon).", "Our DFT code, RPA@r²SCAN dielectric matrix at one q-point with its ground state (18 atoms, 4 k-points, 1,336 empty bands, 150 eV screening cutoff): 83 s on 16 vCPUs (Intel Xeon).", "Our DFT code, DD-RSH-CAM single point (18 atoms, 32 k-points): 5.2 min on 16 vCPUs (Intel Xeon).", "Our DFT code, DD-RSH-CAM's screened stand-in single point with band energies (18 atoms, 32 k-points, bands at 1 k-point): 2.9 min on 32 vCPUs (Intel Xeon).", "Our DFT code, r²SCAN single point (18 atoms, 32 k-points): 44 s on 4 vCPUs (Intel Xeon).", "Our DFT code, HSE06 single point with band energies (18 atoms, 32 k-points, bands at 1 k-point): 2.8 min on 32 vCPUs (Intel Xeon).", "Our DFT code, r²SCAN single point with band energies (18 atoms, 64 k-points, bands at 4 k-points): 84 s on 4 vCPUs (Intel Xeon).", "Our DFT code, r²SCAN DFPT Γ-point phonons, permittivity and Born charges with their ground state (18 atoms, 75 k-points, 192-point k-mesh for the field's response in a reduced basis): 44 min on 16 vCPUs (Intel Xeon).", "pydefect, finite-size charge corrections, 13 runs: 2 to 3 s each on 4 vCPUs, summing to 37 s.", "Its runs, timed or not, include those on the perfect crystal, and the semilocal search for the defect's structures."]}}